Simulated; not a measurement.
{"subject": "Diffusion of Cl in place of Ni, with one Ni vacancy, along the (011) twin boundary of NiSi (MnP type)", "series": ["Vacancies, alone or with a guest, diffusing along the (011) twin boundary of NiSi (MnP type), in which the moving element changes", "Diffusion of Cl in place of Ni, with one Ni vacancy, along grain boundaries of NiSi (MnP type), in which the boundary changes"], "method": "Plane-wave PAW r²SCAN, at a cutoff of 480 eV, with no spin–orbit coupling, zero-point energy, tunnelling or entropy. The periodic cell has 160 sites and one defect, 8.3 Å from its images. Its size is fixed, as are the atoms at its second boundary, 14.4 Å away. The perfect crystal's cell has 96 sites, and meshes that are about as dense. A learned potential proposed the defect's forms and the hops between them, some of several atoms at once, within about 4.5 Å of the boundary. An optimiser of ours then relaxed on r²SCAN's forces the forms that might be lowest, and the forms and saddles of the lowest routes, aiming at 0.03 eV/Å, on 6 k-points and with a Gaussian smearing of 0.25 eV. Those runs had no spin. It passed by those of the host's hops that the potential, corrected by the case's DFT results, put about 0.3 eV or more under their route's top. Hops in which atoms pass from site to site in a ring round the cell, or that take an antisite about half its width from the rest of the defect, were left out. Each relaxed hop was traced from end to end, in steps that move no atom by more than about 1 Å, so a short one may have no points but its ends and its top. No frequencies were calculated. Each energy is a single point on 31 k-points, with a search for lower electronic states, extrapolated from a smearing of 0.15 eV. There the program solves a few k-points and interpolates to the rest, and the search's trials take a coarser mesh. The other methods are such single points on r²SCAN's deciding structures, on 31 k-points, scaled to their own volume of NiSi: PBEsol (390 eV, lengths × 0.9978) and RPBE (390 eV, lengths × 1.0162). Lengths, charges and moments are r²SCAN's. A route is a chain of hops that carries Cl on without end, at least partly along the named direction, and its migration barrier is its highest point over that defect's lowest form. A guest and its vacancy or extra atom travel together, within about half the cell's width, so routes on which they part are left out. Of the host's atoms only Ni was sent from site to site, so forms and routes with antisites weren't sought, though any that turned up count. They could raise or lower the barrier. Each migration barrier counts from the lowest state in its own cell, so where the boundary binds the mover it can have a higher one than the crystal and still carry more.", "known_errors": "In random cases without a gap, a second search, twice as hard and on another potential, changed the easiest direction's value by 0.03 eV on average (2% of the mean value), and by over 0.1 eV in 4 of 32, and the other direction's by 0.02 eV on average (1% of the mean value), and by over 0.1 eV in 3 of 32. In tests, mostly of metals' grain boundaries, a new search in a cell of about twice the area changed the easiest direction's value by 0.15 eV on average (8% of the mean value), and by over 0.1 eV in 7 of 12, and the other direction's by 0.13 eV on average (6% of the mean value), and by over 0.1 eV in 3 of 11. One ordered boundary or interface at 0 K isn't a real one, which is more disordered and has many routes. ", "lab_check": "Too few measurements could be compared to pass or fail our migration barriers in conducting compounds. The mean error of r²SCAN was 1.56 eV for 3 loosely measured activation energies of guests in films of TiN (205% of their size, with all of ours too high). Such measurements disagree widely, and a film may have open gaps between its grains.", "clean_boundary": {"method": "r²SCAN", "crystal": "MnP type", "disorientation_deg": 62.13, "energy_J_m2": 0.279, "excess_volume_A": 0.04, "work_of_separation_J_m2": 3.16, "roomiest_hole_radius_A": 1.95, "roomiest_hole_radius_in_the_bulk_A": 1.93, "repeat_in_coincidence_cells": 1, "found_by": "A search of 854 trials on interatomic potentials, ranked by the learned PET-MAD, varied the grains' slide, the boundary's number of atoms and its repeat, at the crystal's composition. r²SCAN relaxed the lowest candidates, and this is the lowest of those that ended soundly, or the simplest that ties with it."}, "doubts": ["Some of these results are doubtful; see the notes after them."], "in_the_perfect_crystal": [{"defect": "Cl in place of Ni, with one Ni vacancy", "searched": {"PET-MAD": {"starts": 44, "forms": 30, "paths": 182}, "r²SCAN": {"forms": 6, "paths": 4, "further_tops_looked_at": 3}}, "forms": [{"form": "A", "Cl": {"neighbours_A": {"Ni": [2.28, 2.29, 2.37]}, "next_atom_beyond_those_A": 2.9, "Voronoi_volume_A3": 16.4, "from_the_nearest_Ni_site_A": 1.66, "Bader_charge_e": -0.57}, "antisites": ["Cl on Si, 2.3 Å from the empty site", "Si on Ni, 4.2 Å from the empty site"], "element_of_the_empty_site": "Ni", "emptiest_Ni_site_before_it_was_emptied": {"neighbours_A": {"Si": [2.26, 2.31, 2.31, 2.36, 2.39, 2.39], "Ni": [2.64, 2.64, 2.69, 2.69]}, "next_atom_beyond_those_A": 3.34, "Voronoi_volume_A3": 11.5}, "nearest_atom_to_that_site_now_A": 0.23, "Cl_to_that_A": 2.73, "host_atoms_well_off_their_sites": 1, "over_the_lowest_form_eV": {"r²SCAN": 0.0}}, {"form": "B", "Cl": {"neighbours_A": {"Si": [2.24, 2.24, 2.38]}, "next_atom_beyond_those_A": 3.05, "Voronoi_volume_A3": 17.1, "from_the_nearest_Ni_site_A": 1.22, "Bader_charge_e": -0.98}, "emptiest_Ni_site_before_it_was_emptied": {"neighbours_A": {"Si": [2.26, 2.31, 2.31, 2.36, 2.39, 2.39], "Ni": [2.64, 2.64, 2.69, 2.69]}, "next_atom_beyond_those_A": 3.34, "Voronoi_volume_A3": 11.5}, "nearest_atom_to_that_site_now_A": 1.42, "Cl_to_that_A": 1.42, "over_the_lowest_form_eV": {"r²SCAN": 0.01}}, {"form": "C", "Cl": {"neighbours_A": {"Ni": [2.15], "Si": [2.31, 2.31]}, "next_atom_beyond_those_A": 2.8, "Voronoi_volume_A3": 15.4, "from_the_nearest_Ni_site_A": 0.74, "Bader_charge_e": -0.87}, "emptiest_Ni_site_before_it_was_emptied": {"neighbours_A": {"Si": [2.26, 2.31, 2.31, 2.36, 2.39, 2.39], "Ni": [2.64, 2.64, 2.69, 2.69]}, "next_atom_beyond_those_A": 3.34, "Voronoi_volume_A3": 11.5}, "nearest_atom_to_that_site_now_A": 2.02, "Cl_to_that_A": 3.34, "host_atoms_well_off_their_sites": 1, "over_the_lowest_form_eV": {"r²SCAN": 1.66}}, {"form": "D", "Cl": {"neighbours_A": {"Si": [2.17, 2.28, 2.6, 2.79], "Ni": [2.3]}, "next_atom_beyond_those_A": 3.24, "Voronoi_volume_A3": 16.2, "from_the_nearest_Ni_site_A": 1.59, "Bader_charge_e": -0.91}, "emptiest_Ni_site_before_it_was_emptied": {"neighbours_A": {"Si": [2.26, 2.31, 2.31, 2.36, 2.39, 2.39], "Ni": [2.64, 2.64, 2.69, 2.69]}, "next_atom_beyond_those_A": 3.34, "Voronoi_volume_A3": 11.5}, "nearest_atom_to_that_site_now_A": 1.88, "Cl_to_that_A": 1.89, "host_atoms_well_off_their_sites": 1, "over_the_lowest_form_eV": {"r²SCAN": 1.99}}], "main_hops": [{"hop": 1, "between_forms": ["D", "one that isn't listed"], "atoms_that_move_A": [["Ni", 2.01]], "Ni_at_the_top": {"neighbours_A": {"Cl": [2.14], "Si": [2.19, 2.28, 2.38, 2.42], "Ni": [2.36, 2.56]}, "next_atom_beyond_those_A": 2.91, "Voronoi_volume_A3": 12.0, "Bader_charge_e": -0.22}, "top_over_the_lowest_form_eV": {"r²SCAN": 2.26}}, {"hop": 2, "between_forms": ["C", "D"], "atoms_that_move_A": [["Ni", 2.13], ["Cl", 1.78], ["Si", 0.85]], "Cl_at_the_top": {"neighbours_A": {"Ni": [2.13], "Si": [2.16, 2.37, 2.54]}, "next_atom_beyond_those_A": 2.96, "Voronoi_volume_A3": 15.1, "Bader_charge_e": -0.88}, "top_over_its_two_ends_eV": {"r²SCAN": [0.66, 0.33]}, "top_over_the_lowest_form_eV": {"r²SCAN": 2.32}}], "lowest_route_in_any_direction": {"hops_in_a_repeat": 16, "repeat_A": 3.34, "highest_hop": 2, "migration_barrier_eV": {"r²SCAN": 2.32, "PBEsol": 2.17, "RPBE": 2.01}}}], "at_the_boundary": [{"defect": "Cl in place of Ni, with one Ni vacancy", "searched": {"PET-MAD": {"starts": 83, "forms": 152, "paths": 748}, "r²SCAN": {"forms": 29, "paths": 16, "further_tops_looked_at": 23}}, "forms": [{"form": "A", "Cl": {"height_A": 0.86, "neighbours_A": {"Ni": [2.23, 2.27, 2.42]}, "next_atom_beyond_those_A": 2.94, "Voronoi_volume_A3": 17.1, "from_the_nearest_Ni_site_A": 1.64, "Bader_charge_e": -0.56}, "antisites": ["Si on Ni, 4.1 Å from the empty site"], "atoms_between_sites": ["Cl"], "element_of_the_empty_site": "Ni", "emptiest_Ni_site_before_it_was_emptied": {"height_A": 0.0, "neighbours_A": {"Si": [2.32, 2.32, 2.34, 2.34, 2.52, 2.52], "Ni": [2.6, 2.64, 2.64, 2.91, 2.91]}, "next_atom_beyond_those_A": 3.45, "Voronoi_volume_A3": 12.0}, "nearest_atom_to_that_site_now_A": 0.43, "Cl_to_that_A": 2.89, "host_atoms_well_off_their_sites": 1, "over_the_lowest_form_eV": {"r²SCAN": 0.0}}, {"form": "B", "Cl": {"height_A": 2.86, "neighbours_A": {"Si": [2.21, 2.25, 2.29]}, "next_atom_beyond_those_A": 3.12, "Voronoi_volume_A3": 17.0, "from_the_nearest_Ni_site_A": 1.25, "Bader_charge_e": -1.02}, "emptiest_Ni_site_before_it_was_emptied": {"height_A": 3.07, "neighbours_A": {"Si": [2.26, 2.29, 2.33, 2.34, 2.38, 2.38], "Ni": [2.62, 2.66, 2.7, 2.73]}, "next_atom_beyond_those_A": 3.32, "Voronoi_volume_A3": 11.5}, "nearest_atom_to_that_site_now_A": 1.41, "Cl_to_that_A": 1.41, "over_the_lowest_form_eV": {"r²SCAN": 0.06}}, {"form": "C", "Cl": {"height_A": 2.85, "neighbours_A": {"Si": [2.23, 2.24, 2.29]}, "next_atom_beyond_those_A": 3.11, "Voronoi_volume_A3": 17.0, "from_the_nearest_Ni_site_A": 1.28, "Bader_charge_e": -1.02}, "emptiest_Ni_site_before_it_was_emptied": {"height_A": 2.69, "neighbours_A": {"Si": [2.22, 2.3, 2.33, 2.36, 2.38, 2.38], "Ni": [2.62, 2.66, 2.73]}, "next_atom_beyond_those_A": 2.91, "Voronoi_volume_A3": 11.6}, "nearest_atom_to_that_site_now_A": 1.34, "Cl_to_that_A": 1.34, "over_the_lowest_form_eV": {"r²SCAN": 0.11}}, {"form": "D", "Cl": {"height_A": 0.93, "neighbours_A": {"Ni": [2.17, 2.2], "Si": [2.48]}, "next_atom_beyond_those_A": 2.85, "Voronoi_volume_A3": 16.7, "from_the_nearest_Ni_site_A": 1.63, "Bader_charge_e": -0.63}, "antisites": ["Si on Ni, 2.6 Å from the empty site"], "atoms_between_sites": ["Cl"], "element_of_the_empty_site": "Ni", "emptiest_Ni_site_before_it_was_emptied": {"height_A": 0.0, "neighbours_A": {"Si": [2.32, 2.32, 2.34, 2.34, 2.52, 2.52], "Ni": [2.6, 2.64, 2.64, 2.91, 2.91]}, "next_atom_beyond_those_A": 3.45, "Voronoi_volume_A3": 12.0}, "nearest_atom_to_that_site_now_A": 0.32, "Cl_to_that_A": 2.67, "host_atoms_well_off_their_sites": 1, "over_the_lowest_form_eV": {"r²SCAN": 0.36}}, {"form": "E", "Cl": {"height_A": 0.1, "neighbours_A": {"Si": [2.17, 2.4, 2.49, 2.65]}, "next_atom_beyond_those_A": 3.07, "Voronoi_volume_A3": 16.7, "from_the_nearest_Ni_site_A": 1.09, "Bader_charge_e": -0.92}, "emptiest_Ni_site_before_it_was_emptied": {"height_A": 0.0, "neighbours_A": {"Si": [2.24, 2.24, 2.31, 2.31, 2.36, 2.36], "Ni": [2.6, 2.64, 2.64]}, "next_atom_beyond_those_A": 3.07, "Voronoi_volume_A3": 11.2}, "nearest_atom_to_that_site_now_A": 1.71, "Cl_to_that_A": 1.71, "over_the_lowest_form_eV": {"r²SCAN": 0.4}}, {"form": "F", "Cl": {"height_A": 0.8, "neighbours_A": {"Ni": [2.14, 2.19], "Si": [2.45]}, "next_atom_beyond_those_A": 2.78, "Voronoi_volume_A3": 16.7, "from_the_nearest_Ni_site_A": 1.46, "Bader_charge_e": -0.67}, "antisites": ["Si on Ni, 2.6 Å from the empty site"], "atoms_between_sites": ["Cl", "Ni"], "element_of_the_empty_site": "Ni", "emptiest_Ni_site_before_it_was_emptied": {"height_A": 0.0, "neighbours_A": {"Si": [2.32, 2.32, 2.34, 2.34, 2.52, 2.52], "Ni": [2.6, 2.64, 2.64, 2.91, 2.91]}, "next_atom_beyond_those_A": 3.45, "Voronoi_volume_A3": 12.0}, "nearest_atom_to_that_site_now_A": 0.34, "Cl_to_that_A": 3.14, "host_atoms_well_off_their_sites": 2, "over_the_lowest_form_eV": {"r²SCAN": 1.25}}], "main_hops": [{"hop": 1, "between_forms": ["one that isn't listed", "one that isn't listed"], "atoms_that_move_A": [["Ni", 2.59]], "Ni_at_the_top": {"height_A": 0.42, "neighbours_A": {"Si": [2.14, 2.15, 2.18], "Cl": [2.19]}, "next_atom_beyond_those_A": 2.49, "Voronoi_volume_A3": 12.6, "Bader_charge_e": -0.55}, "top_over_the_lowest_form_eV": {"r²SCAN": 1.84}}, {"hop": 2, "between_forms": ["D", "E"], "atoms_that_move_A": [["Si", 3.23], ["Cl", 1.66]], "Cl_at_the_top": {"height_A": 0.31, "neighbours_A": {"Si": [2.13, 2.55, 2.71, 2.8], "Ni": [2.78]}, "next_atom_beyond_those_A": 3.02, "Voronoi_volume_A3": 17.5, "Bader_charge_e": -0.83}, "top_over_its_two_ends_eV": {"r²SCAN": [1.5, 1.45]}, "top_over_the_lowest_form_eV": {"r²SCAN": 1.85}}, {"hop": 3, "between_forms": ["F", "A"], "atoms_that_move_A": [["Ni", 2.22]], "Ni_at_the_top": {"height_A": 0.74, "neighbours_A": {"Si": [2.12], "Cl": [2.12]}, "next_atom_beyond_those_A": 2.34, "Voronoi_volume_A3": 12.4, "Bader_charge_e": -0.26}, "top_over_its_two_ends_eV": {"r²SCAN": [0.63, 1.88]}, "top_over_the_lowest_form_eV": {"r²SCAN": 1.88}}, {"hop": 4, "between_forms": ["F", "D"], "atoms_that_move_A": [["Ni", 2.38]], "Ni_at_the_top": {"height_A": 0.76, "neighbours_A": {"Cl": [2.07], "Si": [2.17, 2.37, 2.42, 2.43, 2.58], "Ni": [2.36, 2.58]}, "next_atom_beyond_those_A": 3.04, "Voronoi_volume_A3": 11.6, "Bader_charge_e": -0.29}, "top_over_its_two_ends_eV": {"r²SCAN": [0.64, 1.53]}, "top_over_the_lowest_form_eV": {"r²SCAN": 1.88}}], "lowest_route_along_[100]": {"hops_in_a_repeat": 22, "repeat_A": {"[100]": 5.11, "[01-1]": 6.5}, "highest_hop": 4, "migration_barrier_eV": {"r²SCAN": 1.88, "PBEsol": 1.71, "RPBE": 1.65}}, "lowest_route_along_[01-1]": {"hops_in_a_repeat": 22, "repeat_A": {"[100]": 5.11, "[01-1]": 6.5}, "highest_hop": 4, "migration_barrier_eV": {"r²SCAN": 1.88, "PBEsol": 1.71, "RPBE": 1.65}}}], "result": {"in the perfect crystal": {"migration_barrier_eV": {"r²SCAN": 2.32, "PBEsol": 2.17, "RPBE": 2.01}}, "along [100]": {"migration_barrier_eV": {"r²SCAN": 1.88, "PBEsol": 1.71, "RPBE": 1.65}}, "along [01-1]": {"migration_barrier_eV": {"r²SCAN": 1.88, "PBEsol": 1.71, "RPBE": 1.65}}, "segregation_energy_eV_negative_if_bound": {"r²SCAN": -0.81, "PBEsol": -0.6, "RPBE": -0.68}, "easiest_top_over_the_lowest_state_in_the_perfect_crystal_eV": {"r²SCAN": 1.08, "PBEsol": 1.11, "RPBE": 0.98}, "easiest_direction_less_the_perfect_crystal_eV": {"r²SCAN": -0.43, "PBEsol": -0.45, "RPBE": -0.36}, "agreement": "The methods agree on the sign. In r²SCAN, PBEsol and RPBE the migration barrier is lower along the boundary. They span 0.09 eV, or 20% of the largest.", "with_the_segregation_energy_counted": {"about": "That difference plus the segregation energy is the change in the activation energy of the flux that this defect carries, while it's dilute and in equilibrium with the perfect crystal. A strongly bound one soon fills its sites, and then gains less. Another defect may carry more.", "easiest_direction_less_the_perfect_crystal_eV": {"r²SCAN": -1.24, "PBEsol": -1.06, "RPBE": -1.03}, "agreement": "The methods agree on the sign. In r²SCAN, PBEsol and RPBE that flux has a lower activation energy along the boundary. They span 0.21 eV, or 17% of the largest."}, "log10_rates": {"about": "The common logarithm of (kT/h) exp(−E/kT), per second, with that migration barrier as E. The prefactor is assumed, and entropies and correlation are left out, so it may be off by a few powers of ten. It's for a defect that is already there.", "at_100_C": {"easiest direction": {"r²SCAN": -12.5, "PBEsol": -10.2, "RPBE": -9.4, "spread": 3.1}, "perfect crystal": {"r²SCAN": -18.4, "PBEsol": -16.4, "RPBE": -14.3, "spread": 4.1}}, "at_400_C": {"easiest direction": {"r²SCAN": -0.9, "PBEsol": 0.3, "RPBE": 0.8, "spread": 1.7}, "perfect crystal": {"r²SCAN": -4.2, "PBEsol": -3.1, "RPBE": -1.9, "spread": 2.3}}}}, "structures": {"of": "Cl in place of Ni, with one Ni vacancy, at the boundary, relaxed in r²SCAN", "cell_A": [[5.111, 6.4961, 0.0], [-5.111, 6.4961, 0.0], [0.0, 0.0, 28.746]], "boundary_at_z_A": 14.37, "symbols": "Si Si Si Si Si Si Si Si Si Si Si Si Si Si Si Si Ni Ni Ni Ni Ni Ni Ni Ni Si Si Si Si Si Si Si Si Si Si Si Si Si Si Si Si Si Si Si Si Si Si Si Si Si Si Si Si Si Si Si Si Si Si Si Si Si Si Si Si Si Si Si Si Si Si Si Si Si Si Si Si Si Si Si Si Si Si Si Si Si Si Si Si Ni Ni Ni Ni Ni Ni Ni Ni Ni Ni Ni Ni Ni Ni Ni Ni Ni Ni Ni Ni Ni Ni Ni Ni Ni Ni Ni Ni Ni Ni Ni Ni Ni Ni Ni Ni Ni Ni Ni Ni Ni Ni Ni Ni Ni Ni Ni Ni Ni Ni Ni Ni Ni Ni Ni Ni Ni Ni Ni Ni Ni Ni Ni Ni Ni Ni Ni Ni Ni Ni Cl", "lowest_form_A": [[4.71, 0.76, 0.95], [0.4, 4.01, 0.95], [2.26, 5.54, 1.96], [2.85, 2.29, 1.96], [4.82, 2.29, 26.79], [0.29, 5.54, 26.79], [2.96, 0.76, 27.8], [2.15, 4.01, 27.8], [4.71, 7.26, 0.95], [0.4, 10.51, 0.95], [2.26, 12.04, 1.96], [2.85, 8.79, 1.96], [4.82, 8.79, 26.79], [0.29, 12.04, 26.79], [2.96, 7.26, 27.8], [2.15, 10.51, 27.8], [1.28, 5.98, 0.0], [3.83, 2.73, 0.0], [3.83, 5.33, 0.0], [1.28, 2.09, 0.0], [1.28, 12.48, 0.0], [3.83, 9.23, 0.0], [3.83, 11.83, 0.0], [1.28, 8.58, 0.0], [0.35, 5.6, 3.82], [4.76, 2.35, 3.82], [2.93, 4.0, 4.77], [2.19, 0.75, 4.77], [4.75, 4.06, 6.66], [0.37, 0.81, 6.68], [2.92, 5.7, 7.63], [2.2, 2.44, 7.64], [4.76, 5.75, 9.55], [0.36, 2.52, 9.52], [2.23, 4.15, 10.45], [2.93, 0.89, 10.5], [0.39, 4.2, 12.22], [4.84, 0.96, 12.37], [2.15, 5.74, 13.41], [2.93, 2.46, 13.35], [0.27, 5.69, 15.44], [4.73, 2.47, 15.33], [2.98, 0.77, 16.42], [2.24, 4.11, 16.33], [4.74, 0.8, 18.3], [0.38, 3.98, 18.28], [2.23, 2.44, 19.25], [2.94, 5.69, 19.17], [0.35, 2.4, 21.1], [4.73, 5.65, 21.11], [2.18, 0.78, 22.08], [2.93, 4.03, 22.08], [0.36, 0.73, 23.98], [4.74, 3.97, 23.98], [2.9, 2.34, 24.92], [2.21, 5.59, 24.93], [0.35, 12.09, 3.82], [4.77, 8.84, 3.83], [2.93, 10.49, 4.77], [2.19, 7.24, 4.77], [4.74, 10.56, 6.67], [0.37, 7.31, 6.68], [2.92, 12.2, 7.63], [2.2, 8.94, 7.63], [4.75, 12.25, 9.54], [0.38, 9.02, 9.52], [2.19, 10.68, 10.49], [2.93, 7.39, 10.48], [0.31, 10.68, 12.44], [4.75, 7.44, 12.33], [1.94, 12.62, 13.48], [2.89, 8.82, 13.35], [0.45, 12.12, 15.29], [3.75, 11.04, 13.97], [2.8, 7.35, 16.39], [2.24, 10.59, 16.45], [4.75, 7.3, 18.22], [0.33, 10.59, 18.25], [2.17, 8.96, 19.24], [2.89, 12.2, 19.28], [0.36, 8.89, 21.13], [4.76, 12.14, 21.13], [2.2, 7.28, 22.07], [2.91, 10.54, 22.09], [0.37, 7.22, 23.98], [4.74, 10.47, 23.97], [2.9, 8.84, 24.92], [2.2, 12.08, 24.93], [1.22, 0.97, 2.67], [3.89, 4.21, 2.68], [3.8, 0.42, 3.06], [1.32, 3.66, 3.06], [3.88, 5.95, 5.56], [1.24, 2.7, 5.57], [3.8, 2.11, 5.9], [1.32, 5.36, 5.9], [1.24, 4.4, 8.39], [3.88, 1.15, 8.41], [1.32, 0.56, 8.76], [3.81, 3.81, 8.74], [1.25, 6.1, 11.25], [3.89, 2.83, 11.25], [3.78, 5.49, 11.63], [1.33, 2.26, 11.6], [1.23, 3.87, 14.27], [3.82, 4.35, 14.38], [3.9, 5.45, 17.03], [1.3, 2.13, 17.25], [1.3, 5.97, 17.51], [3.8, 2.74, 17.44], [1.22, 0.5, 20.01], [3.88, 3.76, 20.0], [1.33, 4.34, 20.34], [3.79, 1.1, 20.38], [3.87, 2.08, 22.86], [1.25, 5.33, 22.85], [3.79, 5.92, 23.19], [1.31, 2.68, 23.17], [3.87, 0.41, 25.69], [1.24, 3.66, 25.68], [1.34, 0.96, 26.08], [3.77, 4.21, 26.07], [1.22, 7.46, 2.68], [3.9, 10.71, 2.67], [3.8, 6.91, 3.06], [1.32, 10.16, 3.06], [3.87, 12.44, 5.56], [1.25, 9.19, 5.56], [3.8, 8.61, 5.9], [1.32, 11.86, 5.9], [1.24, 10.9, 8.39], [3.88, 7.64, 8.4], [1.32, 7.06, 8.75], [3.79, 10.31, 8.74], [1.23, 12.6, 11.32], [3.86, 9.33, 11.24], [3.77, 12.01, 11.64], [1.35, 8.78, 11.6], [3.8, 6.97, 14.38], [1.4, 10.23, 14.38], [1.27, 7.59, 14.49], [3.84, 13.54, 14.33], [3.91, 11.83, 17.3], [1.18, 8.67, 17.16], [1.33, 12.5, 17.43], [3.71, 9.22, 17.59], [1.25, 7.0, 20.0], [3.86, 10.27, 20.02], [1.3, 10.84, 20.36], [3.79, 7.59, 20.31], [3.87, 8.59, 22.84], [1.23, 11.83, 22.85], [3.8, 12.42, 23.2], [1.32, 9.17, 23.19], [3.87, 6.91, 25.69], [1.24, 10.15, 25.69], [1.34, 7.46, 26.07], [3.77, 10.71, 26.07], [0.25, 2.11, 15.24]], "top_of_the_easiest_route_A": [[4.71, 0.76, 0.95], [0.4, 4.01, 0.95], [2.26, 5.54, 1.96], [2.85, 2.29, 1.96], [4.82, 2.29, 26.79], [0.29, 5.54, 26.79], [2.96, 0.76, 27.8], [2.15, 4.01, 27.8], [4.71, 7.26, 0.95], [0.4, 10.51, 0.95], [2.26, 12.04, 1.96], [2.85, 8.79, 1.96], [4.82, 8.79, 26.79], [0.29, 12.04, 26.79], [2.96, 7.26, 27.8], [2.15, 10.51, 27.8], [1.28, 5.98, 0.0], [3.83, 2.73, 0.0], [3.83, 5.33, 0.0], [1.28, 2.09, 0.0], [1.28, 12.48, 0.0], [3.83, 9.23, 0.0], [3.83, 11.83, 0.0], [1.28, 8.58, 0.0], [0.35, 5.59, 3.83], [4.78, 2.35, 3.82], [2.94, 3.98, 4.77], [2.19, 0.74, 4.77], [4.77, 4.04, 6.68], [0.37, 0.81, 6.67], [2.96, 5.68, 7.62], [2.22, 2.44, 7.61], [4.75, 5.74, 9.56], [0.36, 2.52, 9.47], [2.25, 4.1, 10.47], [2.98, 0.83, 10.39], [0.44, 4.08, 12.28], [4.86, 0.91, 12.5], [2.15, 5.72, 13.42], [2.73, 2.53, 13.37], [0.24, 5.75, 15.43], [4.54, 2.26, 15.18], [2.87, 0.85, 16.3], [2.2, 4.18, 16.39], [4.71, 0.85, 18.31], [0.38, 4.07, 18.28], [2.19, 2.44, 19.22], [2.92, 5.71, 19.18], [0.34, 2.41, 21.11], [4.71, 5.66, 21.12], [2.16, 0.8, 22.1], [2.9, 4.03, 22.1], [0.35, 0.73, 23.98], [4.73, 3.97, 23.98], [2.89, 2.34, 24.93], [2.2, 5.59, 24.93], [0.35, 12.09, 3.82], [4.77, 8.84, 3.82], [2.94, 10.5, 4.77], [2.2, 7.24, 4.77], [4.76, 10.55, 6.67], [0.41, 7.3, 6.65], [2.91, 12.17, 7.65], [2.2, 8.94, 7.64], [4.82, 12.24, 9.43], [0.38, 8.96, 9.6], [2.2, 10.6, 10.54], [2.91, 7.39, 10.52], [0.31, 10.68, 12.49], [4.82, 7.43, 12.31], [0.97, 14.51, 14.79], [2.97, 8.92, 13.48], [0.44, 12.06, 15.34], [4.33, 9.76, 15.28], [2.86, 7.43, 16.31], [2.1, 10.54, 16.66], [4.73, 7.34, 18.24], [0.23, 10.57, 18.27], [2.15, 8.95, 19.18], [2.88, 12.22, 19.31], [0.35, 8.89, 21.12], [4.75, 12.14, 21.11], [2.18, 7.28, 22.07], [2.9, 10.53, 22.07], [0.36, 7.22, 23.97], [4.72, 10.48, 23.98], [2.9, 8.84, 24.92], [2.2, 12.08, 24.92], [1.22, 0.96, 2.67], [3.9, 4.21, 2.67], [3.8, 0.42, 3.07], [1.32, 3.66, 3.06], [3.89, 5.94, 5.56], [1.25, 2.69, 5.55], [3.82, 2.1, 5.88], [1.34, 5.34, 5.89], [1.28, 4.39, 8.38], [3.92, 1.13, 8.34], [1.32, 0.56, 8.73], [3.83, 3.78, 8.76], [1.28, 6.04, 11.29], [3.89, 2.74, 11.35], [3.78, 5.47, 11.69], [1.38, 2.14, 11.43], [-2.11, 5.29, 15.13], [1.2, 3.89, 14.41], [3.77, 4.34, 14.42], [3.89, 5.49, 17.04], [1.23, 2.18, 17.16], [1.29, 6.04, 17.5], [3.73, 2.74, 17.42], [1.2, 0.52, 20.03], [3.84, 3.76, 20.03], [1.32, 4.34, 20.35], [3.77, 1.11, 20.4], [3.86, 2.08, 22.86], [1.23, 5.33, 22.85], [3.78, 5.92, 23.2], [1.29, 2.68, 23.2], [3.87, 0.41, 25.68], [1.23, 3.66, 25.69], [1.34, 0.96, 26.08], [3.77, 4.21, 26.08], [1.22, 7.46, 2.67], [3.9, 10.71, 2.67], [3.8, 6.91, 3.06], [1.32, 10.16, 3.06], [3.88, 12.44, 5.58], [1.26, 9.19, 5.56], [3.8, 8.61, 5.9], [1.33, 11.85, 5.9], [1.24, 10.86, 8.44], [3.88, 7.62, 8.41], [1.37, 7.06, 8.74], [3.79, 10.28, 8.74], [1.2, 12.53, 11.2], [3.89, 9.3, 11.33], [3.93, 11.93, 11.39], [1.36, 8.76, 11.73], [3.95, 6.95, 14.36], [1.16, 10.07, 14.52], [1.21, 7.55, 14.36], [3.86, 11.94, 17.32], [1.11, 8.62, 17.06], [1.3, 12.5, 17.55], [3.8, 9.28, 17.48], [1.23, 7.01, 20.0], [3.85, 10.25, 20.0], [1.27, 10.83, 20.34], [3.77, 7.6, 20.32], [3.86, 8.59, 22.84], [1.22, 11.83, 22.85], [3.78, 12.42, 23.18], [1.31, 9.17, 23.18], [3.87, 6.91, 25.69], [1.24, 10.16, 25.68], [1.33, 7.46, 26.07], [3.77, 10.71, 26.08], [2.92, -0.45, 13.2]]}, "notes_on_the_results": {"doubts": ["For Cl in place of Ni, with one Ni vacancy, at the boundary: in this narrow cell it can travel through its periodic image, by a closed row of displaced atoms or by leaving a part of itself behind, which is no lone defect's route. Such forms, and the hops whose proposed paths do so, were set aside. ", "For Cl in place of Ni, with one Ni vacancy, at the boundary: its lowest form has an atom on another element's site, and might come apart. Such forms weren't sought systematically, so other cells may have one that was missed. In r²SCAN, at the relaxations' settings, it lies 0.05 eV under the lowest relaxed form with none, from which its barriers would be that much lower.", "For Cl in place of Ni, with one Ni vacancy, at the boundary: its route along [100] passes a form with an atom on another element's site, and such routes weren't sought systematically.", "For Cl in place of Ni, with one Ni vacancy, at the boundary: its route along [01-1] passes a form with an atom on another element's site, and such routes weren't sought systematically.", "For Cl in place of Ni, with one Ni vacancy, in the perfect crystal: its lowest form has an atom on another element's site, and might come apart. Such forms weren't sought systematically, so other cells may have one that was missed. The relaxed hops of its routes don't pass that form, so its barriers assume equilibrium between the forms, and leaving it may take more."]}, "run_times": ["search for forms and paths on the learned potential PET-MAD, 2 runs (159 atoms): 2,232 to 6,181 s each on 16 vCPUs (AMD EPYC, Intel Xeon).", "r²SCAN relaxations of forms, paths and saddles in the DFT code, 84 runs (95 to 159 atoms): 165 to 8,221 s each on 8 vCPUs (AMD EPYC, AMD EPYC 9755, Intel Xeon, Intel Xeon 6975P-C).", "search for forms and paths on the learned potential PET-MAD, 19 runs (95 to 159 atoms): 3 to 1,977 s each on 8 vCPUs (AMD EPYC, Intel Xeon).", "r²SCAN single point, with a search for lower electronic states, in the DFT code, 10 runs (159 atoms): 43 to 61 s each on one H100.", "PBEsol stresses of the perfect crystal, for its lattice, in the DFT code (8 atoms): 54 s on 16 vCPUs (AMD EPYC).", "PBEsol single point, with a search for lower electronic states, in the DFT code, 4 runs (159 to 160 atoms): 21 to 25 s each on one H100.", "RPBE stresses of the perfect crystal, for its lattice, in the DFT code (8 atoms): 49 s on 16 vCPUs (AMD EPYC).", "RPBE single point, with a search for lower electronic states, in the DFT code, 4 runs (159 to 160 atoms): 23 to 34 s each on one H100.", "r²SCAN single point, with a search for lower electronic states, in the DFT code (160 atoms): 42 s on one H200.", "r²SCAN single point, with a search for lower electronic states, in the DFT code, 7 runs (95 to 96 atoms): 413 to 1,262 s each on 8 vCPUs (AMD EPYC, Intel Xeon).", "PBEsol single point, with a search for lower electronic states, in the DFT code, 4 runs (95 to 96 atoms): 218 to 574 s each on 8 vCPUs (AMD EPYC, Intel Xeon).", "RPBE single point, with a search for lower electronic states, in the DFT code, 4 runs (95 to 96 atoms): 236 to 601 s each on 8 vCPUs (Intel Xeon)."]}